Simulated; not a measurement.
{"formula": "Ba2Au4Sn3Sb", "space_group": "P-4m2", "property": "Bader charges", "method": {"name": "r²SCAN, with Bader's analysis of the density", "program": "our DFT code", "known_error": "In our tests on over 100 crystals, our DFT code's and VASP's mean charges of an element differed by 0.01 e in the median, and by about 0.3 e at most, in perchlorates, where our DFT code's match a calculation with all the electrons."}, "notes": ["Sites are numbered by element in the order of the structure's list, and are given only where an element's atoms differ by 0.05 e or more.", "A Bader charge is not an oxidation state: in a salt it's usually smaller, and in an alloy it also counts how the atoms share the space.", "Our own script averages the atoms' charges, and gives any maximum of the density on a bond between two like atoms of a non-metal or metalloid to those atoms.", "Electrons between the atoms, as in an electride, count as an atom's unless the density has a maximum there.", "The values leave out spin–orbit coupling."], "structure": {"cell": {"a": 4.879, "c": 11.147}, "sites": [["Ba", "2g", 0, 0.5, 0.2428], ["Au", "1a", 0, 0, 0], ["Au", "1b", 0.5, 0.5, 0], ["Au", "2g", 0, 0.5, 0.6313], ["Sn", "1c", 0.5, 0.5, 0.5], ["Sn", "2g", 0, 0.5, 0.8771], ["Sb", "1d", 0, 0, 0.5]], "relaxed_in": "r²SCAN", "starting_structure": "a calculated one from the Alexandria database"}, "values": {"mean_charges_e": {"Ba": 1.33, "Au": -0.92, "Sn": 0.33, "Sb": 0.01}, "charges_of_unlike_sites_e": {"Au1": -0.86, "Au2": -0.86, "Au3": -0.97}, "mean_basin_volumes_Å3": {"Ba": 27.2, "Au": 27.7, "Sn": 24.3, "Sb": 27.4}}, "ground_state": {"method": "r²SCAN", "program": "our DFT code", "energy_above_hull_meV_per_atom": 29, "magnetic_order": "none"}, "run_times": {"this_property": ["Our DFT code, r²SCAN single point with Bader charges (10 atoms, 300 k-points): 42 s on 4 vCPUs (AMD EPYC)."]}}